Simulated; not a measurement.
{"formula": "SrHfO3", "space_group": "I4/mcm", "property": "point defect", "of": {"defect": "Sr on Hf's site"}, "method": {"name": "r²SCAN supercell at one k-point, searched from several starting structures in PBEsol, corrected for its size, and set against HSE06's band edges", "program": "VASP 6.6.1, with our DFT code for the band edges and the permittivity, and pydefect 0.10.1 for the correction", "known_error": "This sort of defect wasn't checked systematically, but donors' levels deeper than 0.1 eV were 0.4 eV from measured ones on average, and anion vacancies' 0.6 eV; formation energies were 0.5 eV off for Schottky and Frenkel pairs, nearly all in halides, and a like calculation of neutral oxygen vacancies was 0.8 eV off."}, "notes": ["Charges from +2 to −2 were calculated, in a supercell of 60 atoms whose images lie 10.0 Å apart. There, at one mean-value k-point, away from Γ, VASP relaxed 14 defect structures with PBEsol, and then, with r²SCAN, the best at each charge that the defect held. A relaxation stops, often at its first step in the second functional, once it is predicted to gain under 4 meV more in the first or 8 meV in the second, and that gain is counted. One that runs out of steps may have up to 50 meV left. The size correction (after Kumagai and Oba) uses a static permittivity of 26 to 38 by axis.", "The band edges are HSE06's, by our DFT code, 5.7 eV apart. Aligned by the mean electrostatic potential, HSE06's valence-band top lies 0.71 eV below r²SCAN's, and its conduction-band bottom 0.36 eV above r²SCAN's, whose gap is 4.66 eV with the supercell's settings. These values leave out spin–orbit coupling, which narrows the ground state's gap by 0.12 eV. Unless it is said below, a deep level stays put while those edges move, so its depth changes by that edge's shift.", "This Sr has no valence electron left to give once the defect's charge is −2, so at 0 the further holes are on the host's atoms, some of which may have formed a new bond. Only the nearest neighbours are listed, so longer bonds may be left out.", "The remaining notes are on the crystal's structure and ground state.", "A real form can lie above another if it is made at high pressure or temperature. DFT can also misrank two forms, as r²SCAN puts rutile above anatase, and hcp Co above bcc.", "The gap in r²SCAN is typically 20 to 30% too narrow, by our tests.", "With spin–orbit coupling a gap in r²SCAN is usually too narrow, so it needn't be nearer the real one than the gap without."], "caution": "Some of these results are doubtful; see the notes after them.", "structure": {"cell": {"a": 5.742, "c": 8.295}, "sites": [["Sr", "4b", 0, 0.5, 0.25], ["Hf", "4c", 0, 0, 0], ["O", "4a", 0, 0, 0.25], ["O", "8h", 0.1958, 0.6958, 0]], "relaxed_in": "r²SCAN", "starting_structure": "a calculated one from the Materials Project"}, "values": {"stable_charges": null, "transition_levels": null}, "ground_state": {"method": "r²SCAN", "program": "our DFT code", "energy_above_hull_meV_per_atom": 7, "magnetic_order": "none"}, "notes_on_the_results": {"notes": ["The perfect crystal gains by a distortion that a defect or a carrier set off in another calculation, so it is probably unstable at 0 K, and these numbers are for the undistorted form.", "The defect's levels aren't settled, since at a charge of +2 and 0 a run didn't finish or didn't settle.", "The study goes on without counting those runs of the defect, so none of the numbers below is settled. As the Fermi level rises through the gap, the defect's charge goes from 0 to −1, then −2. (0/−1) isn't settled: it comes out 0.05 eV above the valence-band top and 5.67 eV below the conduction-band bottom, but would move towards the trapped hole's level by as much as that one is too deep. The crossing (0/−2) doesn't depend on that, and lies 0.68 eV above the valence-band top. (−1/−2) lies 1.30 eV above the valence-band top and 4.42 eV below the conduction-band bottom: its hole traps itself on a pair of O that were 2.83 Å apart. That comes from the closed shell's own orbital, counted from the band edge, which avoids the self-interaction that spreads such a carrier. This level moves with that edge, so HSE06's shift is no part of its depth.", "At a charge of −2, it has 6 O at 2.30 to 2.33 Å, where Hf had 6 O at 2.08 Å. At a charge of 0, it has 6 O at 2.24 to 2.37 Å, where Hf had 6 O at 2.08 Å, and 2 O atoms have moved 1.0 Å off their sites. At a charge of −1 the defect has the trapped hole. It is shared by two O, which close from 2.83 to 2.31 Å and hold 49% and 36% of its orbital.", "Formation energy, not settled: 0.85 eV with the Fermi level in mid-gap (5.21 eV at the valence-band top and −4.88 eV at the conduction-band bottom), under the conditions of growth that favour the defect most, with chemical potentials, counted from the elements at 0 K, of −4.85 eV for Sr and −10.07 eV for Hf, in equilibrium with O₂ gas at 1000 K and 1 bar and solid SrO from the Materials Project. Under the conditions that favour it least, it costs 6.31 eV more. Where the energy is below zero, the defect would form until it had moved the Fermi level.", "At a charge of −1 the defect can capture an electron from the conduction-band bottom, which frees 4.42 eV. Its luminescence isn't settled, since its levels aren't, so these numbers are only for information. The atoms then move, by 5.0 amu^½ Å in mass-weighted distance, and give 1.43 eV to phonons, so the emission peaks at 2.99 eV. Of that relaxation, 0.40 eV is the correction for the cell's size, mostly for the ions' polarisation beyond it. The motion and its forces are only those within the cell. By the forces that set off that motion, the phonons' mean energy is 53 meV, and so the Huang–Rhys factor is 27. That makes the band 0.65 eV wide at half its height in the cold, and 0.74 eV at 300 K. The two states' parabolas cross 1.6 eV up, which is the classical barrier to capture without light. Any error in HSE06's gap passes into these energies.", "At a charge of +2 and 0 at least one starting structure didn't settle, or rearranged the whole cell, and is left out. At a charge of +1, r²SCAN's own state would be stable. It is left out, since this method can't put a further hole's energy on the same footing as the trapped first one's, so the defect may well turn positive.", "These further numbers aren't settled. A state at a charge of +1 isn't counted, since this method can't put a further, loosely held hole on the same footing as the trapped first one. If it is counted, then by r²SCAN's own states, at +2, +1, 0, −1 and −2, without the trapped one, (+1/−1) lies 0.62 eV above the valence-band top.", "The remaining notes are on the crystal's structure and ground state.", "The crystal lies 7 meV per atom above another structure of this formula, one from the Materials Project in space group Pnma."]}, "run_times": {"this_property": ["Our DFT code, HSE06 single point with band energies (10 atoms, 75 k-points, bands at 2 k-points): 29 s on 16 vCPUs (AMD EPYC).", "Our DFT code, r²SCAN single point with band energies (10 atoms, 5×5×5 k-mesh, bands at 4 k-points): 9 s on 4 vCPUs (AMD EPYC).", "Our DFT code, r²SCAN DFPT Γ-point phonons, permittivity and Born charges with their ground state (10 atoms, 75 k-points, further k-points of its own for the field's response): 50 s on 4 vCPUs (Intel Xeon 6975P-C).", "pydefect, finite-size charge corrections, 23 runs: 1 to 4 s each on 4 vCPUs, summing to 50 s.", "Its runs, timed or not, include those on the perfect crystal, and any on an element, but not those behind its hull of competing phases."]}}